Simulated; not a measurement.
{"formula": "K5Na3Cl8", "space_group": "R-3m", "property": "effective masses", "method": {"name": "r²SCAN+rVV10 without spin–orbit coupling or phonons, as the bare bands' conductivity masses, averaged over each edge's carriers at 300 K", "program": "The DFT code and BoltzTraP2 26.3.1", "known_error": "We have no test on bands as narrow as its holes', whose masses depend strongly on the functional, and whose real carriers often hop as small polarons, while in our tests the electrons' masses of 12 semiconductors were 8% off HSE06's."}, "notes": ["A carrier's mass is the harmonic mean over directions.", "The distance to the next band is the least at one k-point, among the states within 0.1 eV of the edge.", "The remaining notes are on the crystal's structure and ground state.", "The gap of a halide in r²SCAN+rVV10 is typically 25 to 35% too narrow, by our tests."], "structure": {"cell": {"a": 8.46, "c": 20.89}, "sites": [["K", "3a", 0, 0, 0], ["K", "3b", 0, 0, 0.5], ["K", "9d", 0.5, 0, 0.5], ["Na", "9e", 0.5, 0, 0], ["Cl", "6c", 0, 0, 0.2587], ["Cl", "18h", 0.1601, 0.8399, 0.5899]], "relaxed_in": "r²SCAN+rVV10", "starting_structure": "a calculated one from the Alexandria database"}, "values": {"electron_mass_mₑ": 0.44, "electron_density_of_states_mass_mₑ": 0.43, "effective_density_of_conduction_states_at_300_K_per_cm3": 7.2e+18, "conduction_bottom_at": "Γ", "distance_to_the_next_conduction_band_eV": 1.22, "hole_mass_mₑ": 3.7, "hole_masses_by_direction_mₑ": {"in the ab plane": 3.7, "along c": 3.7}, "hole_density_of_states_mass_mₑ": 6.4, "effective_density_of_valence_states_at_300_K_per_cm3": 4.1e+20, "valence_top_at": "Γ", "distance_to_the_next_valence_band_eV": 0.0}, "ground_state": {"method": "r²SCAN+rVV10", "program": "dft", "energy_above_hull_meV_per_atom": 24, "magnetic_order": "none"}, "notes_on_the_results": {"notes": ["Three bands meet at the valence top, to within 5 meV."]}, "run_times": {"this_property": ["r²SCAN+rVV10 single point with band energies, 5 runs (16 atoms, 3×3×3 k-mesh): from 7 s (bands at 19 k-points) to 42 s (bands at 320 k-points) on 16 vCPUs (Intel Xeon), summing to 1.9 min.", "r²SCAN+rVV10 single point with band energies (16 atoms, 3×3×3 k-mesh, bands at 16 k-points): 17 s on 4 vCPUs (Intel Xeon).", "BoltzTraP2, band interpolation and Boltzmann transport (16 atoms, 18 bands, 338 irreducible k-points): 10 s on 4 vCPUs (AMD EPYC).", "Together these used 32 vCPU-minutes."]}}